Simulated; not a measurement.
{"formula": "C12H9BrN4O", "space_group": "P-1", "property": "spin–orbit splittings at the band edges", "method": {"name": "r²SCAN with spin–orbit coupling", "program": "dft", "known_error": "In our tests on 11 semiconductors with no atom heavier than tellurium, r²SCAN's split-off energies were typically 5% under the measured ones (in Carrier and Wei, arXiv:cond-mat/0403409), while its gaps are usually too narrow, and its spin splittings have had only one test against measurement (Sakano et al., arXiv:1205.3005)."}, "notes": ["The bands, and so the gap, were made self-consistent with spin–orbit coupling, with no atom moved.", "The crystal has an inversion, which with time reversal keeps every level twofold, so no band's spins are split.", "Coordinates of k are in the reciprocal axes of the conventional cell.", "The remaining notes are on the crystal's structure and ground state.", "In a crystal of molecules, the gap in r²SCAN+rVV10 was typically 35 to 45% narrower than by G₀W₀ in our tests."], "caution": "The crystal's structure or ground state is in some doubt; see the notes after the results.", "structure": {"cell": {"a": 5.796, "b": 7.73, "c": 12.692, "alpha": 91.5, "beta": 83.13, "gamma": 78.4}, "sites": [["C", "2i", 0.0332, 0.0171, 0.2734], ["C", "2i", -0.0316, 0.4845, 0.2898], ["C", "2i", 0.0852, 0.9281, 0.3639], ["C", "2i", 0.1722, 0.1303, 0.0991], ["C", "2i", 0.2151, 0.0379, 0.1948], ["C", "2i", 0.1642, 0.4123, 0.3397], ["C", "2i", 0.2134, 0.5724, 0.158], ["C", "2i", 0.248, 0.6684, 0.0585], ["C", "2i", 0.3214, 0.8618, 0.3762], ["C", "2i", 0.4512, 0.97, 0.2094], ["C", "2i", 0.4102, 0.4955, 0.2066], ["C", "2i", 0.5051, 0.8814, 0.2995], ["H", "2i", 0.1096, 0.302, 0.9448], ["H", "2i", 0.0557, 0.087, 0.575], ["H", "2i", 0.2101, 0.5238, 0.6763], ["H", "2i", 0.1492, 0.9249, 0.7357], ["H", "2i", 0.1416, 0.3487, 0.4144], ["H", "2i", 0.3291, 0.1523, 0.0488], ["H", "2i", 0.3127, 0.1724, 0.69], ["H", "2i", 0.412, 0.5004, 0.8295], ["H", "2i", 0.4071, 0.0106, 0.8505], ["O", "2i", 0.4425, 0.6951, 0.0222], ["N", "2i", -0.0073, 0.5654, 0.1991], ["N", "2i", 0.0384, 0.8131, 0.9251], ["N", "2i", 0.0434, 0.7232, 0.0156], ["N", "2i", 0.3854, 0.4163, 0.2981], ["Br", "2i", 0.3984, 0.7467, 0.5013]], "relaxed_in": "r²SCAN+rVV10", "starting_structure": "a measured one from the Crystallography Open Database"}, "values": {"r²SCAN_gap_without_the_coupling_eV": 2.34, "r²SCAN_gap_with_the_coupling_eV": 2.34, "valence_top_at": "near k = (0.04, 0.29, −0.46)", "conduction_bottom_at": "zone-boundary point k = (0.5, 0.5, 0)", "valence_spin_splitting_meV": 0, "valence_spin_splitting_coefficient_α_eV_Å": 0, "conduction_spin_splitting_meV": 0, "conduction_spin_splitting_coefficient_α_eV_Å": 0}, "ground_state": {"method": "r²SCAN+rVV10", "program": "dft", "energy_above_hull_meV_per_atom": 319, "magnetic_order": "none"}, "notes_on_the_results": {"notes": ["Without the coupling, neither edge is a threefold level that lies clear of the other bands, so no split-off energy is given.", "The remaining notes are on the crystal's structure and ground state.", "The crystal's relaxation moved far from the starting structure.", "Its volume ends 7% smaller and its cell's c ends 10% shorter than in the measured structure from which it began. The calculation leaves out thermal and zero-point expansion."]}, "run_times": {"this_property": ["r²SCAN single point, 2 runs (54 atoms): 11 s (18 k-points) and 20 s (80 k-points) on 16 vCPUs (Intel Xeon).", "r²SCAN single point with band energies, 3 runs (54 atoms, 18 k-points): from 8 s (bands at 15 k-points) to 70 s (bands at 82 k-points) on 16 vCPUs (Intel Xeon), summing to 1.8 min.", "r²SCAN+SOC single point with band energies (54 atoms, 18 k-points, with a search for the band edges over many further k-points): 36 s on 16 vCPUs (Intel Xeon).", "Together these used 46 vCPU-minutes."]}}